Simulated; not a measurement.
{"formula": "Mn2NbSe6", "space_group": "C2/m", "property": "Bader charges", "method": {"name": "r²SCAN+rVV10, with Bader's analysis of the density", "program": "our DFT code", "known_error": "In our tests on over 100 crystals, our DFT code's and VASP's mean charges of an element differed by 0.01 e in the median, and by about 0.3 e at most, in perchlorates, where our DFT code's match a calculation with all the electrons."}, "notes": ["Sites are numbered by element in the order of the structure's list, and are given only where an element's atoms differ by 0.05 e or more.", "A Bader charge is not an oxidation state: in a salt it's usually smaller, and in an alloy it also counts how the atoms share the space.", "Our own script averages the atoms' charges, and gives any maximum of the density on a bond between two like atoms of a non-metal or metalloid to those atoms.", "Electrons between the atoms, as in an electride, count as an atom's unless the density has a maximum there.", "The remaining notes are on the crystal's structure and ground state.", "Without a U, r²SCAN+rVV10 can turn an insulating sulfide or selenide with moments into a metal, as r²SCAN did GaV₄S₈ in our tests, though most such metals had no gap in HSE06 either.", "r²SCAN+rVV10 can give a metal moments that are too large, or that the real one lacks, and can choose the wrong order."], "values": {"mean_charges_e": {"Mn": 1.15, "Nb": 1.72, "Se": -0.67}, "charges_of_unlike_sites_e": {"Se1": -0.56, "Se2": -0.7, "Se3": -0.74}, "mean_basin_volumes_Å3": {"Mn": 10.3, "Nb": 13.3, "Se": 27.1}}, "structure": {"cell": {"a": 13.425, "b": 3.561, "c": 8.561, "beta": 106.36}, "sites": [["Mn", "4i", 0.3322, 0, 0.6672], ["Nb", "2a", 0, 0, 0], ["Se", "4i", 0.1448, 0, 0.5235], ["Se", "4i", 0.1967, 0, 0.1415], ["Se", "4i", 0.4735, 0, 0.2061]], "relaxed_in": "r²SCAN+rVV10", "starting_structure": "a calculated one from the Alexandria database"}, "ground_state": {"method": "r²SCAN+rVV10", "program": "our DFT code", "energy_above_hull_meV_per_atom": 43, "magnetic_order": "ferromagnetic"}, "run_times": {"this_property": ["Our DFT code, r²SCAN+rVV10 single point with Bader charges (9 atoms, 640 k-points, spin-polarised): 67 s on 16 vCPUs (AMD EPYC)."]}}